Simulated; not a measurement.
{"formula": "Sc3RhGa3Si2", "space_group": "P-62m", "property": "relaxed structure and formation energy", "method": {"name": "r²SCAN", "program": "dft", "known_error": "On alloys and other crystals with few anions or none in our tests, it missed measured formation enthalpies by 0.05 eV per atom and volumes by 1.5% on average. Its competing phases and elements may have used any of our builds. Put on one zero, their energies agreed within 0.13 meV per atom in nine of ten, but about one magnetic run in fifty ended in another state."}, "notes": ["A learned potential took the relaxation's first steps, and DFT finished it. No distortion of lower symmetry was looked for, except any that an order of spins or orbitals brings, so the crystal may be unstable against one.", "The hull is built from a list of measured and predicted phases of these elements, in the same method. Most of those were relaxed by a learned potential and then loosely by DFT, which in a few left the potential's cell as it was.", "In our tests the cohesive energies of 22 transition metals missed by 0.4 eV per atom on average, and a compound carries its elements' errors in proportion.", "The states at the Fermi level are averaged over about 0.1 eV.", "The formation energy is relative to hcp Sc (ferromagnetic in r²SCAN, unlike the real metal; the moments lower that metal by about 40 meV per Sc atom), fcc Rh, α-Ga and diamond Si.", "Our list of phases has no other structure of this formula, so none was compared."], "values": {"formation_energy_eV_per_atom": -0.83, "energy_above_hull_meV_per_atom": 0, "cohesive_energy_eV_per_atom": 4.76, "band_gap_eV": 0.0, "states_at_fermi_level_per_eV_per_atom": 0.27, "unenhanced_sommerfeld_coefficient_mJ_per_K2_per_mol_of_atoms": 0.63, "density_g_per_cm3": 5.54, "volume_Å3_per_atom": 16.76, "magnetic_order": "none", "dimensions_of_bonding": 3, "is_polar": false, "nearest_neighbours_Å": {"Ga–Si": 2.53, "Rh–Ga": 2.58, "Sc–Rh": 2.74}, "neighbours": {"Sc": "1 Rh at 2.74 Å, 4 Si at 2.82 Å, 6 Ga (2 at 3.00 and 4 at 3.12 Å) and 4 Sc at 3.42 Å", "Rh": "6 Ga at 2.58 Å and 3 Sc at 2.74 Å", "Ga": "2 Si at 2.53 Å, 2 Rh at 2.58 Å, 2 Ga at 2.79 Å and 6 Sc (2 at 3.00 and 4 at 3.12 Å)", "Si": "3 Ga at 2.53 Å and 6 Sc at 2.82 Å"}, "shortest_distances_of_other_pairs_Å": {"Si–Si": 3.79}, "lowest_mixture_of_other_formulas": [{"formula": "ScGa3", "space_group": "Pm-3m", "share_of_atoms": 0.314, "formation_energy_eV_per_atom": -0.513, "structure_is_from": "the Materials Project"}, {"formula": "Sc3RhSi3", "space_group": "Pnma", "share_of_atoms": 0.275, "formation_energy_eV_per_atom": -1.013, "structure_is_from": "the Materials Project"}, {"formula": "Sc3Rh2Si4", "space_group": "Pnma", "share_of_atoms": 0.235, "formation_energy_eV_per_atom": -1.018, "structure_is_by_analogy": true}, {"formula": "Sc3RhGa5", "space_group": "P-62m", "share_of_atoms": 0.176, "formation_energy_eV_per_atom": -0.812, "structure_is_by_analogy": true}], "energy_above_that_mixture_meV_per_atom": -8}, "structure": {"cell": {"a": 6.57, "c": 4.034}, "sites": [["Sc", "3f", 0.4168, 0, 0], ["Rh", "1a", 0, 0, 0], ["Ga", "3g", 0.7549, 0, 0.5], ["Si", "2d", "1/3", "2/3", 0.5]], "relaxed_in": "r²SCAN", "before_relaxation": {"source": "a calculated one from the Alexandria database", "space_group": "P-62m", "cell": {"a": 6.608, "c": 4.05}, "sites": [["Sc", "3f", 0.418, 0, 0], ["Rh", "1a", 0, 0, 0], ["Ga", "3g", 0.754, 0, 0.5], ["Si", "2d", "1/3", "2/3", 0.5]]}}, "notes_on_the_results": {"notes": ["The relaxed crystal is itself among the listed phases, one from Alexandria.", "No lower state came from starting with parallel spins."]}, "run_times": {"relaxation_and_ground_state": ["The learned potential PET-MAD, first guess at the structure, which DFT may not use (9 atoms): 13 s on 4 vCPUs (AMD EPYC).", "r²SCAN single point, 5 runs (9 atoms): from 7 s (243 k-points, light settings) to 17 s (768 k-points) on 4 vCPUs (AMD EPYC), summing to 60 s.", "r²SCAN relaxation (9 atoms, 324 k-points, 5 steps): 17 s on 4 vCPUs (AMD EPYC).", "r²SCAN single point with band energies (9 atoms, 360 k-points, bands at 134 k-points): 18 s on 4 vCPUs (AMD EPYC).", "Together these used 7.2 vCPU-minutes."]}}